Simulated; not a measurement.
{"formula": "BaTb2S4", "space_group": "Pnma", "property": "point defect", "of": {"defect": "N on S's site", "site": ["S", "4c", 0.0808, 0.25, 0.5781]}, "method": {"name": "r²SCAN+rVV10 supercell at one k-point, searched from several starting structures in PBEsol, corrected for its size, and set against HSE06's band edges", "program": "VASP 6.6.1, with our DFT code for the band edges and the permittivity, and pydefect 0.10.1 for the correction", "known_error": "Twenty-four acceptors' levels were 0.26 eV from measured ones on average, and mostly too deep; formation energies were 0.5 eV off for Schottky and Frenkel pairs, nearly all in halides, and a like calculation of neutral oxygen vacancies was 0.8 eV off."}, "notes": ["Charges from +3 to −1 were calculated, in a supercell of 84 atoms whose images lie 12.1 Å apart. There, at one mean-value k-point, away from Γ, VASP relaxed 18 defect structures with PBEsol, and then, with r²SCAN+rVV10, the best at each charge that the defect held. A relaxation stops, often at its first step in the second functional, once it is predicted to gain under 4 meV more in the first or 8 meV in the second, and that gain is counted. One that runs out of steps may have up to 50 meV left. The size correction (after Kumagai and Oba) uses a static permittivity of 13.7 to 15.5 by axis. Of three sites it is on the one that is lowest at a charge of −1, by 0.15 and 0.29 eV in PBEsol. Its other charges were started only there, and on another site its levels may differ. Of the four sites that S has, only three were calculated.", "N₂ is taken as no richer than at 1000 K and 1 bar, and all else is at 0 K.", "The remaining notes are on the crystal's structure and ground state.", "Tb is calculated as trivalent, with its 4f electrons held in the core, so their moment and levels are left out. Its PAW file is pslibrary's, regenerated with an added f projector that was set by agreement with VASP.", "The gap in r²SCAN+rVV10 is usually too narrow, but the 4f levels that are left out, above all Pr's and Tb's, can really lie inside a wide gap, and make the real one narrower still."], "caution": "Some of these results are doubtful; see the notes after them.", "structure": {"cell": {"a": 12.22, "b": 4.044, "c": 14.525}, "sites": [["Ba", "4c", 0.2432, 0.25, 0.1614], ["Tb", "4c", 0.0697, 0.25, 0.392], ["Tb", "4c", 0.0781, 0.25, 0.8979], ["S", "4c", 0.0808, 0.25, 0.5781], ["S", "4c", 0.2916, 0.25, 0.8345], ["S", "4c", 0.3737, 0.25, 0.5229], ["S", "4c", 0.4791, 0.25, 0.2827]], "relaxed_in": "r²SCAN+rVV10", "starting_structure": "a calculated one from the Materials Project"}, "values": {"host_band_gap_eV": 2.58, "stable_charges": [2, -1], "further_charges_may_be_stable": true, "transition_levels": [{"charges": "+2/-1", "above_valence_band_eV": 0.63, "below_conduction_band_eV": 1.95}], "formation_energy_with_fermi_level_at_valence_band_top_eV": {"+2": 1.11, "+1": 1.76, "0": 2.4, "-1": 2.99}, "formation_energy_with_fermi_level_in_mid_gap_eV": 1.7, "growth_for_these_energies": {"favours_the_defect": "most", "chemical_potentials_from_elements_at_0_K_eV": {"N": -1.03, "S": -2.21}, "in_equilibrium_with": ["N₂ gas at 1000 K and 1 bar", "solid BaS from the Materials Project", "solid TbN from the Materials Project"]}, "unpaired_electrons": {"+2": 1, "-1": 0}}, "ground_state": {"method": "r²SCAN+rVV10", "program": "our DFT code", "energy_above_hull_meV_per_atom": 0, "magnetic_order_without_4f_moments": "none"}, "notes_on_the_results": {"notes": ["Aligned by the mean electrostatic potential, HSE06's valence-band top lies 0.36 eV below r²SCAN+rVV10's, and its conduction-band bottom 0.18 eV above r²SCAN+rVV10's, whose gap is 2.04 eV with the supercell's settings. The 4f electrons of Tb are held in the core, so any band edge, level or trapping that they would bring is left out. Unless it is said below, a deep level stays put while those edges move, so its depth changes by that edge's shift.", "The level (+2/−1) takes more than one electron at once, but there the charge +1 lies 0.03 eV higher and 0 lies 0.03 eV higher, so near that a negative U isn't shown.", "At a charge of −1, it has 3 Tb at 2.22 Å, where S had 3 Tb at 2.71 to 2.77 Å and 2 Ba at 3.19 Å (of which 2 Ba are now 3.52 Å away), and lies 0.5 Å off the site. At a charge of +2, with one unpaired electron and 63% of the atoms' spin on one N, it has 1 S at 1.69 Å and 2 Tb at 2.31 Å, where S had 3 Tb at 2.71 to 2.77 Å and 2 Ba at 3.19 Å (of which 2 Ba are now 3.98 to 4.90 Å away and 1 Tb is now 3.63 Å away), and lies 1.7 Å off the site.", "The following capture's numbers are only for information, and aren't settled, since its level may in truth be shallow. At a charge of 0 the defect can capture an electron from the conduction-band bottom, which frees 1.98 eV. The atoms then move, by 4.2 amu^½ Å in mass-weighted distance, and give 0.81 eV to phonons, so the emission peaks at 1.17 eV. Of that relaxation, 0.16 eV is the correction for the cell's size, mostly for the ions' polarisation beyond it. The motion and its forces are only those within the cell. By the forces that set off that motion, the phonons' mean energy is 25 meV, and so the Huang–Rhys factor is 33. That makes the band 0.33 eV wide at half its height in the cold, and 0.50 eV at 300 K. The two states' parabolas cross 0.42 eV up, which is the classical barrier to capture without light. Any error in HSE06's gap passes into these energies. This capture is at the level (0/−1), 0.60 eV above the valence-band top and 1.98 eV below the conduction-band bottom. That isn't among the levels above, since the state at a charge of 0 misses being stable by 0.03 eV where it comes nearest. In that state, with one unpaired electron and 72% of the atoms' spin on one N, it has 3 Tb at 2.32 to 2.39 Å, where S had 3 Tb at 2.71 to 2.77 Å and 2 Ba at 3.19 Å (of which 2 Ba are now 3.57 Å away), and lies 0.5 Å off the site.", "These numbers aren't settled, and are only for information. With the Fermi level at the valence-band top, the formation energy came out at 2.28 eV at a charge of +3.", "Only the nearest neighbours are listed, so longer bonds may be left out. HSE06 often makes so wide a gap too narrow, by a few tenths of an eV or, in the widest, by over 2 eV, so levels may lie further from one edge or both than is given, and one just inside the true gap may be missed. The edges' error also passes into the formation energies of charged states, and of those with a shallow or localised carrier."]}, "run_times": {"this_property": ["Our DFT code, r²SCAN single point (28 atoms, 12 k-points): 29 s on 4 vCPUs (Intel Xeon).", "Our DFT code, r²SCAN single point (28 atoms, 81 k-points): 12 s on 16 vCPUs (Intel Xeon).", "Our DFT code, r²SCAN single point with band energies (28 atoms, 12 k-points, bands at 45 k-points): 22 s on 16 vCPUs (Intel Xeon).", "Our DFT code, r²SCAN single point with band energies, 2 runs (28 atoms, bands at 4 k-points): 35 s (24 k-points) and 40 s (12 k-points) on 4 vCPUs (Intel Xeon).", "Our DFT code, HSE06 single point (28 atoms, 12 k-points): 2.6 min on 32 vCPUs (Intel Xeon).", "Our DFT code, r²SCAN DFPT Γ-point phonons, permittivity and Born charges with their ground state (28 atoms, 24 k-points, 160-point k-mesh for the field's response in a reduced basis): 34 min on 16 vCPUs (Intel Xeon).", "pydefect, finite-size charge corrections, 30 runs: 2 to 4 s each on 4 vCPUs (AMD EPYC), summing to 75 s.", "Its runs, timed or not, include those on the perfect crystal, and any on an element, but not those behind its hull of competing phases."]}}